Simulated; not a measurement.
{"formula": "V6Mn5Co", "space_group": "Immm", "property": "Bader charges", "method": {"name": "r²SCAN, with Bader's analysis of the density", "program": "our DFT code", "known_error": "In our tests on over 100 crystals, our DFT code's and VASP's mean charges of an element differed by 0.01 e in the median, and by about 0.3 e at most, in perchlorates, where our DFT code's match a calculation with all the electrons."}, "notes": ["Sites are numbered by element in the order of the structure's list, and are given only where an element's atoms differ by 0.05 e or more.", "A Bader charge is not an oxidation state: in a salt it's usually smaller, and in an alloy it also counts how the atoms share the space.", "Our own script averages the atoms' charges, and gives any maximum of the density on a bond between two like atoms of a non-metal or metalloid to those atoms.", "Electrons between the atoms, as in an electride, count as an atom's unless the density has a maximum there.", "The remaining notes are on the crystal's structure and ground state.", "r²SCAN puts the magnetic metals Cr, Fe and Co too low in energy beside many of their compounds, so one that has been made can seem unstable, most of all where that element is among its competing phases.", "r²SCAN can give a metal moments that are too large, or that the real one lacks, and can choose the wrong order.", "r²SCAN's large moments on V made several metals' volumes over 5% too large in our tests."], "caution": "The crystal's structure or ground state is in some doubt; see the notes after the results.", "structure": {"cell": {"a": 4.158, "b": 5.905, "c": 12.482}, "sites": [["V", "4g", 0, 0.2514, 0], ["V", "8l", 0, 0.2491, 0.3344], ["Mn", "2b", 0, 0.5, 0.5], ["Mn", "4i", 0, 0, 0.1673], ["Mn", "4j", 0.5, 0, 0.3355], ["Co", "2c", 0.5, 0.5, 0]], "relaxed_in": "r²SCAN", "starting_structure": "a calculated one from the Alexandria database"}, "values": {"mean_charges_e": {"V": 0.69, "Mn": -0.64, "Co": -0.94}, "charges_of_unlike_sites_e": {"Mn1": -0.7, "Mn2": -0.6, "Mn3": -0.65}, "mean_basin_volumes_Å3": {"V": 11.0, "Mn": 14.5, "Co": 14.6}}, "ground_state": {"method": "r²SCAN", "program": "our DFT code", "energy_above_hull_meV_per_atom": 43, "magnetic_order": "ferrimagnetic", "kind_of_order_is_decided_in_this_method": false}, "notes_on_the_results": {"notes": ["The remaining notes are on the crystal's structure and ground state.", "The magnetic order is undecided, since the lowest states are too close to rank with confidence."]}, "run_times": {"this_property": ["Our DFT code, r²SCAN single point with Bader charges (12 atoms, 560 k-points, spin-polarised): 53 s on 16 vCPUs (AMD EPYC)."]}}